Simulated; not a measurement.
{"molecule": "In(CH2tBu)Cl2", "what": "The cross section and rate for the ionisation of dichloro(neopentyl)indium by electrons, with its polarisability, in the gas", "formula": "C5H11Cl2In", "ligands": {"CH2tBu": "neopentyl"}, "about": "Each species is calculated as one molecule in vacuum, in its lowest form found. Molecules are chosen to fill series, and some have never been made.", "series": ["The ions of M(CH2tBu)Cl2, in the gas", "The ions of InCl2X, in the gas"], "method": {"structure": "The lowest form found of the neutral, a singlet, from starts that the learned potential OrbMol-v2 proposed. It was relaxed in ωB97X-D3(BJ), in PySCF.", "cross_section": "The binary-encounter-Bethe (BEB) model of Kim and Rudd (Phys. Rev. A 50, 3954), a formula with no fitted constant, on the binding and kinetic energies of Hartree–Fock orbitals from PySCF 2.15.1. Those are in def2-TZVP. The level with the largest share (98%) of the orbital that ωB97X-D3(BJ)'s ion lacks is moved to ωB97M-V's vertical ionisation energy, as is any that lies above that, and the others keep Hartree–Fock's energies, which are often too deep. The rates depend strongly on those levels, so they're rougher than the peak. It's the total over all the ions that a collision gives, but leaves out excitation followed by autoionisation. Orbitals of like energies are listed together. Atoms beyond Ne have that basis uncontracted, and SBKJC core potentials, after Huo and Kim (Chem. Phys. Lett. 319, 576). Ionisation from those cores is left out.", "on_G₀W₀'s_levels": "The same sum, on ωB97X-D3(BJ)'s orbitals in that basis, with their binding energies from PySCF's G₀W₀ (density-fitted, by analytic continuation), and with no level moved. Each estimates a band of the photoelectron spectrum, without spin–orbit coupling, though beyond about 20 eV a real band often breaks up into satellites. Levels that DFT puts deeper than 40 eV only keep DFT's energies, and are marked so. A level's make-up is Löwdin's, in the free atoms' orbitals.", "dipole_and_polarisability": "ωB97M-V without its VV10 term, in PySCF, with all electrons in x2c-TZVPPall and diffuse functions. The polarisability is the electronic part alone, from the dipole in small static fields."}, "checks_against_measurements": ["On 13 measured peak cross sections of main-group molecules (etchants, CO2 and halides of Si, Ga, Ge and Sn), BEB on Hartree–Fock's levels is off by a mean of 1.54 Å² (20.6%), and it misses the limits that were set beforehand (20% in values, 50% in their differences, and 85% of those with the right sign). Its mean signed error is -9.8%, and its largest is 3.71 Å². Its differences between related molecules are 38% off, and 10 of the 11 that are clearly not zero have the right sign. On those 13, BEB on G₀W₀'s levels is off by 22.7%, and misses the limits too. On 7 more (alcohols, oxides of nitrogen and C2H2), which are too few to judge, the two are off by 12.5% and 20.6%, or 16.1% and 19.5% with a rough value for SiMe4.", "The rates, and the cross sections away from the peak, aren't checked.", "On 240 measured photoelectron bands up to 20 eV, of 50 small closed-shell molecules with no metal (matched in order), G₀W₀ is off by a mean of 0.24 eV (1.6%) and at most 1.0 eV, which passes the limit of 3% that was set beforehand. On 58 measured first bands of closed shells, many with heavy atoms, G₀W₀ is off by a mean of 0.15 eV (1.3%) and at most 0.5 eV, which passes the limit of 3% that was set beforehand. Radicals' aren't checked.", "On 16 measured polarisabilities (of hydrides, halides, three metallocenes and OsO4), ωB97M-V is off by a mean of 0.31 Å³ (3.6%), which passes the limit of 6% that was set beforehand, as do its trends. It had no case like this one, so this counts as unchecked."], "vertical_ionisation_energy_eV": {"ωB97M-V": 10.06, "PBE0-D3(BJ)": 9.73, "r²SCAN-D4": 9.49, "B2GP-PLYP-D3(BJ)": 10.0}, "Hartree–Fock_orbitals_[binding_eV,kinetic_eV,electrons]": [[10.8, 32.7, 2, "moved to the ionisation energy"], [11.9, 24.2, 4], [12.5, 22.8, 4], [12.7, 29.8, 2], [13.1, 32.5, 4], [13.5, 32.0, 2], [14.4, 28.3, 4], [14.8, 25.0, 2], [15.5, 25.1, 4], [16.9, 25.4, 2], [17.2, 25.3, 4], [20.4, 34.7, 2], [25.3, 39.6, 2], [25.7, 34.7, 4], [27.5, 59.1, 2], [28.1, 58.0, 2], [29.2, 119.0, 6], [30.0, 77.5, 4], [30.6, 38.5, 2], [98.5, 89.6, 6], [145.8, 59.7, 2], [305.8, 435.9, 10]], "BEB_cross_section_Å²": {"12 eV": 0.27, "15 eV": 2.32, "20 eV": 7.38, "30 eV": 14.6, "50 eV": 20.9, "70 eV": 22.3, "100 eV": 21.7, "200 eV": 17.4, "500 eV": 10.3, "1000 eV": 6.28}, "its_peak": {"eV": 76, "Å²": 22.3}, "BEB_rate_coefficient_for_Maxwellian_electrons_m³_per_s": {"kT = 2 eV": {"value": 3.3e-16, "with_the_methods'_highest_and_lowest_ionisation_energies": [3.3e-16, 3.8e-16]}, "kT = 3 eV": {"value": 3.3e-15, "with_the_methods'_highest_and_lowest_ionisation_energies": [3.3e-15, 3.6e-15]}, "kT = 5 eV": {"value": 2.5e-14, "with_the_methods'_highest_and_lowest_ionisation_energies": [2.5e-14, 2.6e-14]}, "kT = 10 eV": {"value": 1.4e-13, "with_the_methods'_highest_and_lowest_ionisation_energies": [1.4e-13, 1.5e-13]}}, "on_G₀W₀'s_levels": {"G₀W₀_levels_[binding_eV,kinetic_eV,electrons,make-up]": [[10.2, 33.4, 2, "46% C 2p, 40% Cl 3p"], [11.2, 24.6, 4, "98% Cl 3p"], [11.7, 23.4, 4, "82% Cl 3p"], [11.9, 31.7, 2, "49% Cl 3p, 34% C 2p"], [12.1, 34.8, 2, "72% C 2p, 22% H 1s"], [12.5, 31.5, 4, "53% C 2p, 22% Cl 3p"], [13.6, 29.0, 4, "56% C 2p, 42% H 1s"], [14.0, 26.8, 2, "47% C 2p, 27% H 1s"], [14.5, 24.2, 2, "33% Cl 3p, 30% C 2p"], [14.7, 26.1, 2, "61% C 2p, 34% H 1s"], [15.9, 25.9, 6, "65% C 2p, 25% H 1s"], [18.4, 35.7, 2, "40% C 2p, 29% H 1s"], [22.1, 42.3, 2, "44% C 2s, 26% H 1s"], [22.7, 35.8, 4, "46% C 2s, 32% H 1s"], [23.5, 69.9, 2, "47% In 4d, 45% Cl 3s"], [24.2, 75.5, 2, "54% In 4d, 39% Cl 3s"], [25.3, 108.8, 2, "87% In 4d"], [25.4, 120.9, 4, "100% In 4d"], [25.6, 61.9, 4, "48% In 4d, 44% Cl 3s"], [26.3, 37.7, 2, "63% C 2s"], [86.2, 89.8, 6, "100% In 4p", "DFT's"], [129.3, 60.5, 2, "99% In 4s", "DFT's"], [279.9, 435.5, 10, "99% C 1s", "DFT's"]], "BEB_cross_section_Å²": {"12 eV": 0.471, "15 eV": 3.38, "20 eV": 9.21, "30 eV": 17.3, "50 eV": 23.9, "70 eV": 25.2, "100 eV": 24.4, "200 eV": 19.3, "500 eV": 11.4, "1000 eV": 6.91}, "its_peak": {"eV": 72, "Å²": 25.2}, "BEB_rate_coefficient_for_Maxwellian_electrons_m³_per_s": {"kT = 2 eV": 4.7e-16, "kT = 3 eV": 4.5e-15, "kT = 5 eV": 3.2e-14, "kT = 10 eV": 1.7e-13}, "agreement": "Its first level, at 10.25 eV, is 2% above ωB97M-V's vertical ionisation energy. Its peak is 13% above that on Hartree–Fock's levels, and its rate at kT = 3 eV is 33% above theirs."}, "in_ωB97M-V": {"dipole_moment_D": 4.4, "mean_polarisability_Å³": 18.9}, "atoms_in_ωB97X-D3(BJ)_Å": "In 0.000 0.000 0.000; C 0.238 -0.881 3.312; C -0.573 -1.838 2.427; C -2.038 -1.379 2.376; C -0.505 -3.258 3.015; C 0.016 -1.869 1.007; H 0.174 0.159 2.948; H 1.301 -1.173 3.340; H -0.140 -0.887 4.346; H -2.492 -1.404 3.379; H -2.635 -2.032 1.719; H -2.124 -0.342 2.007; H -1.081 -3.969 2.401; H -0.918 -3.280 4.037; H 0.536 -3.616 3.064; H 1.066 -2.207 1.015; H -0.534 -2.572 0.359; Cl -0.757 2.054 0.762; Cl 0.790 0.230 -2.170", "run_times": ["ωB97X-D3(BJ) relaxations of a neutral species, with its vibrations, and its single points in four functionals and with spin–orbit coupling, and its ions at that structure, its Hartree–Fock orbitals and its dipole in small fields, in PySCF (19 atoms): 987 s on 8 vCPUs (AMD EPYC).", "ωB97X-D3(BJ) single points of a neutral and its cation, with the neutral's Hartree–Fock orbitals and G0W0 levels, in PySCF (19 atoms): 223 s on 8 vCPUs (AMD EPYC)."]}